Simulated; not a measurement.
{"fragment": "CoCl2", "formula": "CoCl2", "covered_by": "Si*, 16 in the cell, or 13.7 a nm²", "face": "CoSi(100)", "about": "Part of a network of reactions for the thermal atomic layer deposition of CoSi on itself. The slab was cut from the crystal at rev-vdW-DF2's lattice (a = 4.419 Å), and is 7.5 Å thick, with its lowest 50% of atoms held and Co and Si outermost. In rev-vdW-DF2 it had the lowest surface energy, by only 1 to 3%, of 29 endings of 6 low-index faces that aren't polar, each in its smallest cell, at chemical potentials midway between those of the film's equilibria with its two neighbouring solids. In rev-vdW-DF2's tests of this slab with Cl, CO and an adatom, a finer k-mesh than the energies' moved an energy of adsorption by up to 0.008 eV (0.5%), a wider cell (where the site was the same) by 0.005 eV (0.3%), and more held layers by 0.01 eV (0.7%), where the percentages are of those energies' mean size. The clean slab has no moment in rev-vdW-DF2, but r²SCAN+rVV10 has a magnetic state that is 20 meV an atom lower, which isn't used.", "method": "Plane-wave PAW DFT in our DFT code. rev-vdW-DF2 made the structures and vibrations, from starts that learned potentials proposed, and r²SCAN+rVV10, optB88-vdW and RPBE are single points on those structures. optB88-vdW is close kin to rev-vdW-DF2, so their agreement shows little. RPBE has no dispersion, so it binds large fragments too weakly, to the slab and to each other. A star marks what is adsorbed. Energies are electronic, with no zero-point energy unless they say so. PET-MAD ran with D3 dispersion. The slab is Co48Si48, with its lowest 48 atoms held, in a cell of 1.17 nm² by 25 Å, with a dipole correction. Its k-mesh is 2×2 shifted for structures and 3×3 for energies, which are extrapolated from a Gaussian smearing of 0.2 eV. Each energy had a search for lower electronic states. rev-vdW-DF2's also tested for a magnet, and the other methods have spin only where it found one. In a bond or a structure the slab's atoms are marked (s) and the layer's (l), and z is from the slab's highest atom under the layer alone. Atoms count as bonded within 1.22 times the sum of their covalent radii plus 0.1 Å, and hollows of different stacking aren't told apart. Wavenumbers are with the slab held still, so by the reduced mass the stretch of a bond to one of its atoms is too low, by up to about half where that atom is much the lighter. The layer is held still too, so the stretch of a heavy atom's bond to one of its light atoms can be several times too low. The layer serves as the surface. Its atoms stay near their places in the lowest arrangement found in which all touch the slab, and none of the slab's moves by over about 1.8 Å. Each energy is taken against that layer alone. Whatever the equation names is added to the whole layer. Whether such a layer would form, or last at a process's temperature, isn't tested here.", "the_layer_alone_in_rev-vdW-DF2": {"copies_by_their_bonds": {"Si to 1 Co and 1 Si": 6, "Si to 2 Co and 1 Si": 3, "Si to 1 Co": 2, "Si to 2 Co and 2 Si": 2, "Si to 1 Si": 2, "Si to 2 Co and 3 Si": 1}, "contacts_of_bonding_length_between_copies": {"Si–Si": 22}}, "known_errors": ["Against 9 binding energies of H, O and small molecules on Ru, Rh and Ir, derived from measurements, the mean absolute error was 0.33 eV (29% of the mean size) in rev-vdW-DF2, 0.49 (43%) in r²SCAN+rVV10, 0.33 (29%) in optB88-vdW and 0.29 (25%) in RPBE. In rev-vdW-DF2, all of them were too strong. RPBE's error is mostly that of NH₃ and two alkanes, which it binds too weakly or not at all. In rev-vdW-DF2, 7 differences between them of over 0.2 eV (0.61 on average) were 25% off, and 100% had the right sign. So rev-vdW-DF2 missed our pass mark (0.2 eV and 25%, with differences under 50% off and 85% right in sign). Trends between faces are barely tested. No measured case had a halogen, a precursor or a large ligand, or was on Mo or a compound.", "In all 26 whole reactions that were checked against tabulated enthalpies (of metal halides, carbonyls and RuO₄), all four methods put the way from the gaseous precursor to the film too far uphill, by a mean 1.6 to 1.9 eV a molecule (47% to 57% of the mean size). Their spread doesn't show this error, and how it's shared among the steps is unknown.", "That check is of clean faces. Among spectators only two values were checked, water's binding among O on Ru and CO's barrier to burning among O on Rh (with 0.44 of a layer, against the measured 0.5), and the mean absolute error was 0.18 eV (20% of the mean size) in rev-vdW-DF2, 0.33 (37%) in r²SCAN+rVV10, 0.18 (21%) in optB88-vdW and 0.27 (30%) in RPBE. These are too few for a pass.", "A lower arrangement may exist. A fragment that is no step's reactant has seldom had such a start.", "Of 161 random states and tops on covered faces, a search twice as long from another seed found one lower by over 0.1 eV for 29 (18%), by 1.12 eV at most, and only a higher one for 25. It found one for 1 of the 2 that had none.", "In 14 random cases with no spin in the narrower cells, VASP's r²SCAN+rVV10 gave the saddles' heights over their two ends within 0.008 eV of this program's on average (1.0% of their mean size), and 0.04 eV at worst."], "search": "The learned potential PET-MAD relaxed 112 starts, and then 64 changes to the lowest. The starts brought the free molecule down onto the layer, and as that could bond its centre to the surface, 48 more were docked. Another learned potential relaxed the lowest again, with more starts. DFT relaxed 3 of the proposed structures.", "reaction": "CoCl2(g) → CoCl2*", "its_energy_eV": {"covered": {"rev-vdW-DF2": -3.76, "r²SCAN+rVV10": -3.19, "optB88-vdW": -3.58, "RPBE": -2.38, "range": "1.38 eV, 43% of their mean size (0.57 eV without RPBE)", "signs": "agree"}, "clean": {"rev-vdW-DF2": -3.98, "r²SCAN+rVV10": -3.44, "optB88-vdW": -3.85, "RPBE": -2.61}}, "rise_from_the_clean_face_eV": {"rev-vdW-DF2": 0.21, "r²SCAN+rVV10": 0.25, "optB88-vdW": 0.27, "RPBE": 0.22, "range": "0.06 eV, 25% of their mean size (0.06 eV without RPBE)", "signs": "agree"}, "in_rev-vdW-DF2": {"bonded": "Co to 1 Co and 5 Si; Cl to 1 Si (×2)", "bonded_on_the_clean_face": "Co to 3 Co and 2 Si; Cl to 1 Co (×2)", "bonds_to_the_slab_Å": {"Co1–Si(l)": [2.25, 2.3, 2.4, 2.42], "Co1–Si(s)": [2.31], "Co1–Co(s)": [2.62], "Cl2–Si(l)": [2.23], "Cl3–Si(l)": [2.21]}, "own_bonds_Å": {"Co1–Cl2": 2.39, "Co1–Cl3": 2.53}, "bader_charge_e": -1.54, "bader_charges_e": {"Co1": -0.23, "Cl2": -0.64, "Cl3": -0.67}, "work_function_eV": {"the_layer_alone": 4.54, "with_it": 4.73}, "structure_Å": "Co1 0.00 0.00 1.95; Cl2 -1.97 -0.85 3.02; Cl3 1.60 -0.18 3.90; Si(s) -0.79 0.47 -0.17; Co(s) 1.43 -0.52 -0.18; Si(l) 2.06 -1.22 2.00; Si(l) -0.55 2.35 1.77; Si(l) 1.62 1.38 1.07; Si(l) -1.25 -1.63 1.05"}, "doubts": ["Some of these results are doubtful; see the notes after them."], "notes_on_the_results": {"doubts": ["On PET-MAD 28 of 112 starts of CoCl2* broke up, so it may split as it lands. Its state is only the lowest that stayed whole."]}, "run_times": ["a search for a fragment's layers with the learned potential PET-MAD (120 atoms): 4,148 s on 16 vCPUs (AMD EPYC).", "anneals by molecular dynamics, and relaxations with a learned potential, and not DFT (112 atoms): 157 s on one shared H100.", "relaxations with a learned potential, and not DFT, 2 runs (112 to 115 atoms): 2 to 20 s each on one shared H100.", "rev-vdW-DF2 relaxation of a slab in our DFT code, 8 runs (112 to 115 atoms): 73 to 329 s each on 16 vCPUs (AMD EPYC, Intel Xeon).", "rev-vdW-DF2 single point on a slab in our DFT code, with a search for lower electronic states, 4 runs (112 to 115 atoms): 29 to 812 s each on 16 vCPUs (AMD EPYC, Intel Xeon).", "a search for a fragment's poses with the learned potential PET-MAD (115 atoms): 1,092 s on 16 vCPUs (AMD EPYC).", "r²SCAN+rVV10 single point on a slab in our DFT code, with a search for lower electronic states, 2 runs (112 to 115 atoms): 249 to 573 s each on 16 vCPUs (Intel Xeon).", "optB88-vdW single point on a slab in our DFT code, with a search for lower electronic states, 2 runs (112 to 115 atoms): 64 to 139 s each on 16 vCPUs (Intel Xeon).", "RPBE single point on a slab in our DFT code, with a search for lower electronic states, 2 runs (112 to 115 atoms): 55 to 147 s each on 16 vCPUs (Intel Xeon).", "rev-vdW-DF2 force constants of an adsorbate by finite differences in our DFT code (115 atoms): 1,317 s on 16 vCPUs (Intel Xeon)."]}